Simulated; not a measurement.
{"formula": "Th2Se3", "space_group": "Pnma", "property": "electric field gradients and quadrupole couplings", "method": {"name": "r²SCAN+rVV10", "program": "dft", "known_error": "In our tests on 74 crystals, none a known magnet or with a U, 83 quadrupole couplings lay typically 10% from the measured ones, but small ones can be far off, and in four salts with nearly degenerate d orbitals Fe's Mössbauer splittings were mostly 1.6 to 3 times too large."}, "notes": ["The gradients are for atoms at rest. Vzz is the tensor's principal value of largest size. A coupling is the size of eQVzz/h, for the isotope's tabulated quadrupole moment Q (Stone, IAEA, INDC(NDS)-0833, 2021). A site's number counts its element's sites in the structure's order.", "Spin–orbit coupling is left out, which can move the gradients at and beside Th. In our tests it moved some heavy elements' by next to nothing, and Bi's in Bi₂Se₃ by over half.", "We haven't compared a gradient at Th1 and Th2 with measurement, so the known error doesn't cover it.", "The gradients are those of the magnetic state, whose order, uneven filling of the orbitals or slight distortion can give a site a gradient or an asymmetry that the structure's symmetry forbids. Where it makes a site's atoms differ, the largest is given. An NQR line leaves out the hyperfine field of that order, which would split it."], "caution": "Some of these results are doubtful; see the notes after them.", "values": {"sites": {"Th1": {"Vzz_1e21_V_per_m2": -5.42, "asymmetry": 0.94, "Vzz_axis": "along a (towards a neighbouring Se)", "isotope": "229Th", "quadrupole_coupling_size_MHz": 408, "highest_NQR_line_MHz": 109}, "Th2": {"Vzz_1e21_V_per_m2": -11.9, "asymmetry": 0.83, "Vzz_axis": "along b", "isotope": "229Th", "quadrupole_coupling_size_MHz": 897, "highest_NQR_line_MHz": 244}, "Se1": {"Vzz_1e21_V_per_m2": -4.77, "asymmetry": 0.01}, "Se2": {"Vzz_1e21_V_per_m2": 4.56, "asymmetry": 0.27}, "Se3": {"Vzz_1e21_V_per_m2": -3.09, "asymmetry": 0.44}}}, "structure": {"cell": {"a": 11.304, "b": 4.039, "c": 11.448}, "sites": [["Th", "4c", 0.023, 0.25, 0.1843], ["Th", "4c", 0.1979, 0.25, 0.5157], ["Se", "4c", 0.1225, 0.25, 0.9442], ["Se", "4c", 0.2835, 0.25, 0.205], ["Se", "4c", 0.4466, 0.25, 0.8779]], "relaxed_in": "r²SCAN+rVV10", "starting_structure": "a calculated one from the Materials Project"}, "ground_state": {"method": "r²SCAN+rVV10", "program": "dft", "energy_above_hull_meV_per_atom": 0, "magnetic_order": "ferromagnetic", "kind_of_order_is_decided_in_this_method": false}, "notes_on_the_results": {"notes": ["At Se1, Se2 and Se3, a coarser mesh of k-points may change the gradient by up to a quarter, or by 0.04 × 10²¹ V/m² where it is small.", "Where the asymmetry is near 1, Vzz's sign and axis say little.", "The remaining notes are on the crystal's structure and ground state.", "The magnetic order is undecided, since a rougher run with opposed spins, which are slight within the atomic spheres, ended near or below parallel spins and wasn't followed up. DFT often gives a metal weak moments that the real one lacks, so this one's may not be real."]}, "run_times": {"this_property": ["r²SCAN+rVV10 single point with electric field gradients, 2 runs (20 atoms, spin-polarised): 92 s (162 k-points) and 3.0 min (352 k-points) on 16 vCPUs (AMD EPYC)."]}}